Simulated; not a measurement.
{"material": "amorphous Ta₀.₆Mg₀.₄O₁.₉ on 4H-SiC", "family": "amorphous insulators on GaN and silicon carbide", "design": {"channel": "4H-SiC", "host": "Ta", "guest": "Mg", "share": 0.4, "nitrogen": 0}, "what": "one periodic stack of amorphous Ta₀.₆Mg₀.₄O₁.₉ and 4H-SiC(0001), with two interfaces", "formula": "Mg13Ta20C120H24O75Si120", "method": "Quenched from the melt with the learned potential PET-MAD, and partly relaxed in r²SCAN with the channel's inner planes held. The barriers use this stack's line-up, HSE06 edges for the channel, and dielectric-dependent PBE0 edges for the vibrating glass. The channel is two mirrored halves, whose backs are capped with hydrogen and face each other across a gap.", "check_against_measurements": {"summary": "Barriers for holes were compared with 18 photoemission values from three groups, mostly of simple oxides on GaN. A change of insulator within one group's values was 0.63 eV off, against 1.03 eV for predicting no change, but among the metal oxides alone it was hardly better than predicting no change. Barriers for electrons failed the same check (1.6 eV off, no better than no change), and oxynitrides, the interface's own dipole and the other properties are unchecked.", "properties": {"barrier for holes": {"bar": "missed, with an error in a change of 0.63 eV, where 0.5 was allowed and predicting no change gives 1.03", "least_change_taken_as_resolved": "0.65 eV"}}, "failed": {"barrier for electrons": "an error in a change of 1.63 eV, against a bar of 0.50 and 1.60 for predicting no change"}}, "known_limit": "Against 12 measured cases on GaN and SiC, ten of this method's conduction edges were within about 0.8 eV, as often high as low. MgO's was about 3 eV too low, and that of an oxide of Al and Ti 1.5 eV too high. So a change in the barrier for electrons between insulators was no better than predicting none.", "caveats": ["By our own rule, a cell is partly crystallised if its cations' strongest Bragg peak is over half a perfect crystal's. Glassy ones have 0.15 to 0.4 of it, and some lie between.", "The hybrid's gaps of these glasses can miss those of real films by about 2 eV either way. Silica's is 9.9 eV against a measured 8.9 (Afanas'ev and Stesmans, 2000), and MgO's barriers on GaN are 2.3 eV for holes and 0.1 for electrons, against a measured 1.2 and 2.8 (Supardan and colleagues, 2019)."], "quench_ps": 13.8, "partly_crystallised": false, "strongest_bragg_peak_of_the_cations": 0.286, "barriers_ev": {"electrons": 0.303, "holes": 2.835}, "r2scan_gap_at_one_k_point_ev": 2.235, "largest_force_left_ev_angstrom": 0.067, "structure_from_learned_potential": {"lattice_angstrom": [[9.228, 5.328, 0.0], [-9.228, 5.328, 0.0], [0.0, 0.0, 45.741]], "sites_fractional": [["Si", 0.9964, 0.5005, 0.6003], ["Si", 0.1603, 0.8317, 0.5999], ["Si", 0.9957, 0.9985, 0.5978], ["Si", 0.1689, 0.3389, 0.5994], ["Si", 0.3298, 0.6706, 0.5985], ["Si", 0.3305, 0.1732, 0.6005], ["Si", 0.5025, 0.5017, 0.5966], ["Si", 0.6568, 0.8295, 0.5996], ["Si", 0.4963, 0.0015, 0.5991], ["Si", 0.6647, 0.3289, 0.5992], ["Si", 0.8304, 0.6652, 0.5976], ["Si", 0.8314, 0.1653, 0.5985], ["C", 0.1626, 0.6667, 0.5855], ["C", 0.3286, 0.0023, 0.5872], ["C", 0.1634, 0.1687, 0.5858], ["C", 0.3343, 0.5045, 0.585], ["C", 0.4956, 0.8351, 0.5849], ["C", 0.4993, 0.3322, 0.585], ["C", 0.6662, 0.6693, 0.5847], ["C", 0.8275, 0.9968, 0.5858], ["C", 0.6647, 0.1645, 0.5848], ["C", 0.8298, 0.4977, 0.5853], ["C", 0.9974, 0.8327, 0.5844], ["C", 0.9992, 0.3341, 0.5864], ["Si", 0.1658, 0.6667, 0.5443], ["Si", 0.3323, 0.0006, 0.5449], ["Si", 0.1663, 0.1671, 0.5443], ["Si", 0.3332, 0.501, 0.5439], ["Si", 0.4993, 0.8337, 0.5439], ["Si", 0.4999, 0.3326, 0.544], ["Si", 0.6668, 0.6675, 0.5437], ["Si", 0.8318, 0.9991, 0.5442], ["Si", 0.6663, 0.1662, 0.5439], ["Si", 0.8327, 0.4993, 0.5442], ["Si", 0.9999, 0.8331, 0.5437], ["Si", 0.9999, 0.3336, 0.5445], ["C", 0.1667, 0.5, 0.5304], ["C", 0.3333, 0.8333, 0.5304], ["C", 0.1667, 1.0, 0.5304], ["C", 0.3333, 0.3333, 0.5304], ["C", 0.5, 0.6667, 0.5304], ["C", 0.5, 0.1667, 0.5304], ["C", 0.6667, 0.5, 0.5304], ["C", 0.8333, 0.8333, 0.5304], ["C", 0.6667, 1.0, 0.5304], ["C", 0.8333, 0.3333, 0.5304], ["C", 0.0, 0.6667, 0.5304], ["C", 0.0, 0.1667, 0.5304], ["Si", 0.1667, 0.5, 0.489], ["Si", 0.3333, 0.8333, 0.489], ["Si", 0.1667, 1.0, 0.489], ["Si", 0.3333, 0.3333, 0.489], ["Si", 0.5, 0.6667, 0.489], ["Si", 0.5, 0.1667, 0.489], ["Si", 0.6667, 0.5, 0.489], ["Si", 0.8333, 0.8333, 0.489], ["Si", 0.6667, 1.0, 0.489], ["Si", 0.8333, 0.3333, 0.489], ["Si", 0.0, 0.6667, 0.489], ["Si", 0.0, 0.1667, 0.489], ["C", 0.1667, 0.6667, 0.4752], ["C", 0.3333, 0.0, 0.4752], ["C", 0.1667, 0.1667, 0.4752], ["C", 0.3333, 0.5, 0.4752], ["C", 0.5, 0.8333, 0.4752], ["C", 0.5, 0.3333, 0.4752], ["C", 0.6667, 0.6667, 0.4752], ["C", 0.8333, 0.0, 0.4752], ["C", 0.6667, 0.1667, 0.4752], ["C", 0.8333, 0.5, 0.4752], ["C", 0.0, 0.8333, 0.4752], ["C", 0.0, 0.3333, 0.4752], ["Si", 0.1667, 0.6667, 0.434], ["Si", 0.3333, 0.0, 0.434], ["Si", 0.1667, 0.1667, 0.434], ["Si", 0.3333, 0.5, 0.434], ["Si", 0.5, 0.8333, 0.434], ["Si", 0.5, 0.3333, 0.434], ["Si", 0.6667, 0.6667, 0.434], ["Si", 0.8333, 0.0, 0.434], ["Si", 0.6667, 0.1667, 0.434], ["Si", 0.8333, 0.5, 0.434], ["Si", 0.0, 0.8333, 0.434], ["Si", 0.0, 0.3333, 0.434], ["C", 1.0, 0.5, 0.4203], ["C", 0.1667, 0.8333, 0.4203], ["C", 0.0, 0.0, 0.4203], ["C", 0.1667, 0.3333, 0.4203], ["C", 0.3333, 0.6667, 0.4203], ["C", 0.3333, 0.1667, 0.4203], ["C", 0.5, 0.5, 0.4203], ["C", 0.6667, 0.8333, 0.4203], ["C", 0.5, 1.0, 0.4203], ["C", 0.6667, 0.3333, 0.4203], ["C", 0.8333, 0.6667, 0.4203], ["C", 0.8333, 0.1667, 0.4203], ["Si", 1.0, 0.5, 0.3789], ["Si", 0.1667, 0.8333, 0.3789], ["Si", 0.0, 0.0, 0.3789], ["Si", 0.1667, 0.3333, 0.3789], ["Si", 0.3333, 0.6667, 0.3789], ["Si", 0.3333, 0.1667, 0.3789], ["Si", 0.5, 0.5, 0.3789], ["Si", 0.6667, 0.8333, 0.3789], ["Si", 0.5, 1.0, 0.3789], ["Si", 0.6667, 0.3333, 0.3789], ["Si", 0.8333, 0.6667, 0.3789], ["Si", 0.8333, 0.1667, 0.3789], ["C", 0.1667, 0.6667, 0.3651], ["C", 0.3333, 0.0, 0.3651], ["C", 0.1667, 0.1667, 0.3651], ["C", 0.3333, 0.5, 0.3651], ["C", 0.5, 0.8333, 0.3651], ["C", 0.5, 0.3333, 0.3651], ["C", 0.6667, 0.6667, 0.3651], ["C", 0.8333, 0.0, 0.3651], ["C", 0.6667, 0.1667, 0.3651], ["C", 0.8333, 0.5, 0.3651], ["C", 0.0, 0.8333, 0.3651], ["C", 0.0, 0.3333, 0.3651], ["H", 0.1667, 0.6667, 0.3418], ["H", 0.3333, 0.0, 0.3418], ["H", 0.1667, 0.1667, 0.3418], ["H", 0.3333, 0.5, 0.3418], ["H", 0.5, 0.8333, 0.3418], ["H", 0.5, 0.3333, 0.3418], ["H", 0.6667, 0.6667, 0.3418], ["H", 0.8333, 0.0, 0.3418], ["H", 0.6667, 0.1667, 0.3418], ["H", 0.8333, 0.5, 0.3418], ["H", 0.0, 0.8333, 0.3418], ["H", 0.0, 0.3333, 0.3418], ["Si", 0.0011, 0.5004, 0.0013], ["Si", 0.1673, 0.8369, 0.9999], ["Si", 0.9985, 0.0012, 0.9996], ["Si", 0.1662, 0.3351, 0.9991], ["Si", 0.3336, 0.6705, 0.9994], ["Si", 0.3341, 0.1716, 0.0012], ["Si", 0.5002, 0.5027, 0.0009], ["Si", 0.6679, 0.8386, 0.9983], ["Si", 0.4985, 0.002, 0.9998], ["Si", 0.6661, 0.3356, 0.0007], ["Si", 0.834, 0.6687, 0.0012], ["Si", 0.8349, 0.1706, 0.9974], ["C", 0.1659, 0.6693, 0.0136], ["C", 0.3326, 0.0032, 0.0138], ["C", 0.1668, 0.1689, 0.0137], ["C", 0.3331, 0.5025, 0.0133], ["C", 0.4997, 0.8363, 0.0137], ["C", 0.5007, 0.3357, 0.0145], ["C", 0.6676, 0.6696, 0.0134], ["C", 0.8341, 0.0039, 0.0132], ["C", 0.6663, 0.1686, 0.0128], ["C", 0.8336, 0.5007, 0.0141], ["C", 0.0003, 0.8349, 0.0139], ["C", 0.0012, 0.3355, 0.0138], ["Si", 0.1667, 0.6672, 0.055], ["Si", 0.3331, 0.0004, 0.0551], ["Si", 0.1663, 0.1671, 0.0549], ["Si", 0.3331, 0.5005, 0.0547], ["Si", 0.5003, 0.834, 0.0546], ["Si", 0.5001, 0.3335, 0.0555], ["Si", 0.6668, 0.6677, 0.0548], ["Si", 0.8333, 0.001, 0.0543], ["Si", 0.6669, 0.1666, 0.0545], ["Si", 0.8334, 0.4998, 0.0553], ["Si", 0.0, 0.8337, 0.0551], ["Si", 0.0002, 0.3332, 0.0548], ["C", 0.1667, 0.5, 0.0687], ["C", 0.3333, 0.8333, 0.0687], ["C", 0.1667, 1.0, 0.0687], ["C", 0.3333, 0.3333, 0.0687], ["C", 0.5, 0.6667, 0.0687], ["C", 0.5, 0.1667, 0.0687], ["C", 0.6667, 0.5, 0.0687], ["C", 0.8333, 0.8333, 0.0687], ["C", 0.6667, 1.0, 0.0687], ["C", 0.8333, 0.3333, 0.0687], ["C", 0.0, 0.6667, 0.0687], ["C", 0.0, 0.1667, 0.0687], ["Si", 0.1667, 0.5, 0.1101], ["Si", 0.3333, 0.8333, 0.1101], ["Si", 0.1667, 1.0, 0.1101], ["Si", 0.3333, 0.3333, 0.1101], ["Si", 0.5, 0.6667, 0.1101], ["Si", 0.5, 0.1667, 0.1101], ["Si", 0.6667, 0.5, 0.1101], ["Si", 0.8333, 0.8333, 0.1101], ["Si", 0.6667, 1.0, 0.1101], ["Si", 0.8333, 0.3333, 0.1101], ["Si", 0.0, 0.6667, 0.1101], ["Si", 0.0, 0.1667, 0.1101], ["C", 0.1667, 0.6667, 0.1239], ["C", 0.3333, 0.0, 0.1239], ["C", 0.1667, 0.1667, 0.1239], ["C", 0.3333, 0.5, 0.1239], ["C", 0.5, 0.8333, 0.1239], ["C", 0.5, 0.3333, 0.1239], ["C", 0.6667, 0.6667, 0.1239], ["C", 0.8333, 0.0, 0.1239], ["C", 0.6667, 0.1667, 0.1239], ["C", 0.8333, 0.5, 0.1239], ["C", 0.0, 0.8333, 0.1239], ["C", 0.0, 0.3333, 0.1239], ["Si", 0.1667, 0.6667, 0.1652], ["Si", 0.3333, 0.0, 0.1652], ["Si", 0.1667, 0.1667, 0.1652], ["Si", 0.3333, 0.5, 0.1652], ["Si", 0.5, 0.8333, 0.1652], ["Si", 0.5, 0.3333, 0.1652], ["Si", 0.6667, 0.6667, 0.1652], ["Si", 0.8333, 0.0, 0.1652], ["Si", 0.6667, 0.1667, 0.1652], ["Si", 0.8333, 0.5, 0.1652], ["Si", 0.0, 0.8333, 0.1652], ["Si", 0.0, 0.3333, 0.1652], ["C", 1.0, 0.5, 0.1788], ["C", 0.1667, 0.8333, 0.1788], ["C", 0.0, 0.0, 0.1788], ["C", 0.1667, 0.3333, 0.1788], ["C", 0.3333, 0.6667, 0.1788], ["C", 0.3333, 0.1667, 0.1788], ["C", 0.5, 0.5, 0.1788], ["C", 0.6667, 0.8333, 0.1788], ["C", 0.5, 1.0, 0.1788], ["C", 0.6667, 0.3333, 0.1788], ["C", 0.8333, 0.6667, 0.1788], ["C", 0.8333, 0.1667, 0.1788], ["Si", 1.0, 0.5, 0.2202], ["Si", 0.1667, 0.8333, 0.2202], ["Si", 0.0, 0.0, 0.2202], ["Si", 0.1667, 0.3333, 0.2202], ["Si", 0.3333, 0.6667, 0.2202], ["Si", 0.3333, 0.1667, 0.2202], ["Si", 0.5, 0.5, 0.2202], ["Si", 0.6667, 0.8333, 0.2202], ["Si", 0.5, 1.0, 0.2202], ["Si", 0.6667, 0.3333, 0.2202], ["Si", 0.8333, 0.6667, 0.2202], ["Si", 0.8333, 0.1667, 0.2202], ["C", 0.1667, 0.6667, 0.234], ["C", 0.3333, 0.0, 0.234], ["C", 0.1667, 0.1667, 0.234], ["C", 0.3333, 0.5, 0.234], ["C", 0.5, 0.8333, 0.234], ["C", 0.5, 0.3333, 0.234], ["C", 0.6667, 0.6667, 0.234], ["C", 0.8333, 0.0, 0.234], ["C", 0.6667, 0.1667, 0.234], ["C", 0.8333, 0.5, 0.234], ["C", 0.0, 0.8333, 0.234], ["C", 0.0, 0.3333, 0.234], ["H", 0.1667, 0.6667, 0.2574], ["H", 0.3333, 0.0, 0.2574], ["H", 0.1667, 0.1667, 0.2574], ["H", 0.3333, 0.5, 0.2574], ["H", 0.5, 0.8333, 0.2574], ["H", 0.5, 0.3333, 0.2574], ["H", 0.6667, 0.6667, 0.2574], ["H", 0.8333, 0.0, 0.2574], ["H", 0.6667, 0.1667, 0.2574], ["H", 0.8333, 0.5, 0.2574], ["H", 0.0, 0.8333, 0.2574], ["H", 0.0, 0.3333, 0.2574], ["O", 0.3442, 0.1835, 0.9641], ["O", 0.8576, 0.8386, 0.9021], ["O", 0.1744, 0.0092, 0.9192], ["Mg", 0.9095, 0.2318, 0.7796], ["Ta", 0.4102, 0.634, 0.7568], ["Ta", 0.1279, 0.3598, 0.7143], ["O", 0.0086, 0.1173, 0.7916], ["O", 0.0926, 0.4808, 0.6939], ["Mg", 0.1531, 0.1622, 0.9422], ["Mg", 0.0173, 0.0648, 0.7508], ["Ta", 0.6759, 0.1361, 0.66], ["O", 0.0446, 0.0503, 0.8545], ["O", 0.3274, 0.6779, 0.9643], ["O", 0.7032, 0.2333, 0.8536], ["O", 0.4302, 0.5834, 0.6777], ["O", 0.4354, 0.3038, 0.6875], ["O", 0.9909, 0.6652, 0.9192], ["O", 0.326, 0.6884, 0.6348], ["O", 0.5467, 0.5751, 0.8681], ["Ta", 0.2818, 0.128, 0.7031], ["Ta", 0.8512, 0.3983, 0.8706], ["O", 0.9111, 0.8661, 0.745], ["O", 0.9941, 0.5055, 0.6355], ["Mg", 0.7342, 0.6403, 0.8866], ["Mg", 0.2953, 0.9072, 0.8094], ["Mg", 0.1397, 0.6451, 0.6641], ["O", 0.8247, 0.1579, 0.6348], ["O", 0.4982, 0.4829, 0.9653], ["O", 0.5446, 0.3238, 0.7701], ["O", 0.3388, 0.8518, 0.9163], ["O", 0.6773, 0.4934, 0.9175], ["O", 0.8605, 0.3718, 0.9117], ["Ta", 0.8478, 0.5129, 0.9396], ["Ta", 0.3359, 0.0022, 0.9344], ["Mg", 0.0034, 0.3225, 0.9382], ["O", 0.1999, 0.3629, 0.6348], ["O", 0.3796, 0.0331, 0.7143], ["O", 0.4607, 0.972, 0.8335], ["Ta", 0.3596, 0.3815, 0.6582], ["Mg", 0.182, 0.6688, 0.9365], ["O", 0.4806, 0.9977, 0.9639], ["O", 0.8429, 0.1907, 0.9629], ["O", 0.6327, 0.8403, 0.8321], ["O", 0.1381, 0.8196, 0.6357], ["O", 0.2243, 0.1438, 0.741], ["O", 0.8522, 0.5502, 0.7843], ["O", 0.3406, 0.9402, 0.7675], ["O", 0.8201, 0.5459, 0.8639], ["O", 0.329, 0.5951, 0.8546], ["Ta", 0.1721, 0.527, 0.8224], ["O", 0.3747, 0.6121, 0.7995], ["O", 0.7539, 0.5594, 0.7315], ["O", 0.4791, 0.8106, 0.7375], ["O", 0.3662, 0.3743, 0.9118], ["O", 0.3325, 0.2081, 0.6356], ["O", 0.4804, 0.1839, 0.918], ["Ta", 0.6738, 0.5157, 0.7721], ["O", 0.0496, 0.4268, 0.7914], ["O", 0.6686, 0.3577, 0.9643], ["O", 0.7725, 0.0404, 0.8716], ["O", 0.0073, 0.9962, 0.9644], ["Ta", 0.9079, 0.7331, 0.7194], ["O", 0.8476, 0.6636, 0.9649], ["O", 0.9968, 0.5014, 0.9639], ["Mg", 0.9937, 0.8427, 0.9387], ["O", 0.1801, 0.2582, 0.6881], ["O", 0.6189, 0.8077, 0.6348], ["O", 0.6715, 0.3124, 0.6347], ["Ta", 0.499, 0.3547, 0.9365], ["Ta", 0.4747, 0.7701, 0.6654], ["O", 0.833, 0.6667, 0.6335], ["O", 0.1808, 0.5064, 0.9122], ["O", 0.3204, 0.7757, 0.6893], ["O", 0.226, 0.6448, 0.7535], ["Ta", 0.9212, 0.0222, 0.8871], ["O", 0.9794, 0.2255, 0.7391], ["O", 0.6616, 0.8389, 0.9638], ["O", 0.4886, 0.7005, 0.9118], ["O", 0.6165, 0.9609, 0.6814], ["O", 0.302, 0.4578, 0.736], ["O", 0.224, 0.3487, 0.8263], ["O", 0.7379, 0.1165, 0.8019], ["Ta", 0.304, 0.832, 0.7319], ["O", 0.8405, 0.8063, 0.6874], ["O", 0.5091, 0.497, 0.6322], ["O", 0.159, 0.3249, 0.9637], ["Mg", 0.8263, 0.4683, 0.661], ["O", 0.7527, 0.2856, 0.6854], ["Ta", 0.1417, 0.1538, 0.8205], ["Ta", 0.522, 0.6423, 0.832], ["Mg", 0.0484, 0.6121, 0.7737], ["O", 0.5023, 0.0072, 0.6351], ["O", 0.1281, 0.9723, 0.6845], ["Mg", 0.5019, 0.8304, 0.9435], ["O", 0.9697, 0.6637, 0.6815], ["O", 0.1741, 0.8447, 0.9635], ["O", 0.0249, 0.4386, 0.8522], ["O", 0.2621, 0.0862, 0.807], ["O", 0.9854, 0.9798, 0.6333], ["O", 0.0929, 0.759, 0.7344], ["O", 0.6153, 0.5688, 0.8099], ["Mg", 0.3735, 0.1392, 0.7681], ["Ta", 0.6528, 0.0414, 0.8366], ["O", 0.5809, 0.6296, 0.7583], ["Ta", 0.9745, 0.8296, 0.6578], ["Ta", 0.3531, 0.5397, 0.8955], ["O", 0.168, 0.6949, 0.813], ["O", 0.0185, 0.1738, 0.9121]]}, "structure_after_r2scan": {"lattice_angstrom": [[9.228, 5.328, 0.0], [-9.228, 5.328, 0.0], [0.0, 0.0, 45.741]], "sites_fractional": [["Si", 0.9987, 0.4994, 0.6005], ["Si", 0.1633, 0.8311, 0.5996], ["Si", 0.9979, 0.9976, 0.5981], ["Si", 0.1708, 0.3371, 0.5996], ["Si", 0.3323, 0.6694, 0.5985], ["Si", 0.3326, 0.1712, 0.5999], ["Si", 0.5043, 0.5003, 0.5963], ["Si", 0.6595, 0.8285, 0.599], ["Si", 0.4985, 0.0013, 0.5991], ["Si", 0.6665, 0.3284, 0.5992], ["Si", 0.8324, 0.6647, 0.5979], ["Si", 0.8333, 0.1644, 0.5986], ["C", 0.1649, 0.6657, 0.5857], ["C", 0.3308, 0.0013, 0.5869], ["C", 0.1647, 0.1672, 0.5858], ["C", 0.3358, 0.5032, 0.5852], ["C", 0.4976, 0.8345, 0.585], ["C", 0.5011, 0.3312, 0.5848], ["C", 0.6682, 0.668, 0.5846], ["C", 0.83, 0.9964, 0.5859], ["C", 0.6668, 0.1643, 0.5848], ["C", 0.8319, 0.4976, 0.5856], ["C", 0.9992, 0.832, 0.5846], ["C", 0.0012, 0.3332, 0.5866], ["Si", 0.1661, 0.6664, 0.5443], ["Si", 0.3326, 0.0003, 0.5447], ["Si", 0.1663, 0.1668, 0.5443], ["Si", 0.3334, 0.5007, 0.5439], ["Si", 0.4995, 0.8337, 0.5439], ["Si", 0.5003, 0.3323, 0.5439], ["Si", 0.6673, 0.6672, 0.5436], ["Si", 0.8323, 0.999, 0.5442], ["Si", 0.6666, 0.1662, 0.5439], ["Si", 0.833, 0.4993, 0.5443], ["Si", 0.0, 0.8329, 0.5438], ["Si", 0.0003, 0.3334, 0.5446], ["C", 0.1667, 0.5, 0.5304], ["C", 0.3333, 0.8333, 0.5304], ["C", 0.1667, 1.0, 0.5304], ["C", 0.3333, 0.3333, 0.5304], ["C", 0.5, 0.6667, 0.5304], ["C", 0.5, 0.1667, 0.5304], ["C", 0.6667, 0.5, 0.5304], ["C", 0.8333, 0.8333, 0.5304], ["C", 0.6667, 1.0, 0.5304], ["C", 0.8333, 0.3333, 0.5304], ["C", 0.0, 0.6667, 0.5304], ["C", 0.0, 0.1667, 0.5304], ["Si", 0.1667, 0.5, 0.489], ["Si", 0.3333, 0.8333, 0.489], ["Si", 0.1667, 1.0, 0.489], ["Si", 0.3333, 0.3333, 0.489], ["Si", 0.5, 0.6667, 0.489], ["Si", 0.5, 0.1667, 0.489], ["Si", 0.6667, 0.5, 0.489], ["Si", 0.8333, 0.8333, 0.489], ["Si", 0.6667, 1.0, 0.489], ["Si", 0.8333, 0.3333, 0.489], ["Si", 0.0, 0.6667, 0.489], ["Si", 0.0, 0.1667, 0.489], ["C", 0.1667, 0.6667, 0.4752], ["C", 0.3333, 0.0, 0.4752], ["C", 0.1667, 0.1667, 0.4752], ["C", 0.3333, 0.5, 0.4752], ["C", 0.5, 0.8333, 0.4752], ["C", 0.5, 0.3333, 0.4752], ["C", 0.6667, 0.6667, 0.4752], ["C", 0.8333, 0.0, 0.4752], ["C", 0.6667, 0.1667, 0.4752], ["C", 0.8333, 0.5, 0.4752], ["C", 0.0, 0.8333, 0.4752], ["C", 0.0, 0.3333, 0.4752], ["Si", 0.1667, 0.6667, 0.434], ["Si", 0.3333, 0.0, 0.434], ["Si", 0.1667, 0.1667, 0.434], ["Si", 0.3333, 0.5, 0.434], ["Si", 0.5, 0.8333, 0.434], ["Si", 0.5, 0.3333, 0.434], ["Si", 0.6667, 0.6667, 0.434], ["Si", 0.8333, 0.0, 0.434], ["Si", 0.6667, 0.1667, 0.434], ["Si", 0.8333, 0.5, 0.434], ["Si", 0.0, 0.8333, 0.434], ["Si", 0.0, 0.3333, 0.434], ["C", 1.0, 0.5, 0.4203], ["C", 0.1667, 0.8333, 0.4203], ["C", 0.0, 0.0, 0.4203], ["C", 0.1667, 0.3333, 0.4203], ["C", 0.3333, 0.6667, 0.4203], ["C", 0.3333, 0.1667, 0.4203], ["C", 0.5, 0.5, 0.4203], ["C", 0.6667, 0.8333, 0.4203], ["C", 0.5, 1.0, 0.4203], ["C", 0.6667, 0.3333, 0.4203], ["C", 0.8333, 0.6667, 0.4203], ["C", 0.8333, 0.1667, 0.4203], ["Si", 1.0, 0.5, 0.3789], ["Si", 0.1667, 0.8333, 0.3789], ["Si", 0.0, 0.0, 0.3789], ["Si", 0.1667, 0.3333, 0.3789], ["Si", 0.3333, 0.6667, 0.3789], ["Si", 0.3333, 0.1667, 0.3789], ["Si", 0.5, 0.5, 0.3789], ["Si", 0.6667, 0.8333, 0.3789], ["Si", 0.5, 1.0, 0.3789], ["Si", 0.6667, 0.3333, 0.3789], ["Si", 0.8333, 0.6667, 0.3789], ["Si", 0.8333, 0.1667, 0.3789], ["C", 0.1667, 0.6667, 0.3651], ["C", 0.3333, 0.0, 0.3651], ["C", 0.1667, 0.1667, 0.3651], ["C", 0.3333, 0.5, 0.3651], ["C", 0.5, 0.8333, 0.3651], ["C", 0.5, 0.3333, 0.3651], ["C", 0.6667, 0.6667, 0.3651], ["C", 0.8333, 0.0, 0.3651], ["C", 0.6667, 0.1667, 0.3651], ["C", 0.8333, 0.5, 0.3651], ["C", 0.0, 0.8333, 0.3651], ["C", 0.0, 0.3333, 0.3651], ["H", 0.1667, 0.6667, 0.3418], ["H", 0.3333, 0.0, 0.3418], ["H", 0.1667, 0.1667, 0.3418], ["H", 0.3333, 0.5, 0.3418], ["H", 0.5, 0.8333, 0.3418], ["H", 0.5, 0.3333, 0.3418], ["H", 0.6667, 0.6667, 0.3418], ["H", 0.8333, 0.0, 0.3418], ["H", 0.6667, 0.1667, 0.3418], ["H", 0.8333, 0.5, 0.3418], ["H", 0.0, 0.8333, 0.3418], ["H", 0.0, 0.3333, 0.3418], ["Si", 0.0019, 0.4977, 0.0018], ["Si", 0.1672, 0.8352, 0.0003], ["Si", 0.9981, 0.9983, 1.0], ["Si", 0.1657, 0.3327, 0.9995], ["Si", 0.3342, 0.6686, 0.9996], ["Si", 0.3342, 0.169, 0.0015], ["Si", 0.5004, 0.5, 0.0009], ["Si", 0.6684, 0.836, 0.9987], ["Si", 0.498, 0.9997, 1.0], ["Si", 0.6668, 0.3329, 0.0012], ["Si", 0.8343, 0.6652, 0.0012], ["Si", 0.8343, 0.1673, 0.998], ["C", 0.1666, 0.6678, 0.0135], ["C", 0.3327, 0.0013, 0.0138], ["C", 0.1669, 0.1666, 0.0137], ["C", 0.3335, 0.5006, 0.0131], ["C", 0.5002, 0.8347, 0.0137], ["C", 0.5009, 0.3335, 0.0145], ["C", 0.6679, 0.667, 0.0132], ["C", 0.8341, 0.0014, 0.0134], ["C", 0.6658, 0.1659, 0.0129], ["C", 0.8343, 0.4984, 0.0142], ["C", 0.9999, 0.8323, 0.0139], ["C", 0.0009, 0.3329, 0.0141], ["Si", 0.1667, 0.6669, 0.055], ["Si", 0.333, 1.0, 0.0552], ["Si", 0.1663, 0.1666, 0.055], ["Si", 0.3332, 0.5002, 0.0547], ["Si", 0.5003, 0.8338, 0.0547], ["Si", 0.5, 0.333, 0.0555], ["Si", 0.6669, 0.6671, 0.0548], ["Si", 0.8333, 0.0005, 0.0544], ["Si", 0.6665, 0.166, 0.0546], ["Si", 0.8334, 0.4994, 0.0554], ["Si", 0.9998, 0.8331, 0.0551], ["Si", 0.0001, 0.3328, 0.055], ["C", 0.1667, 0.5, 0.0687], ["C", 0.3333, 0.8333, 0.0687], ["C", 0.1667, 1.0, 0.0687], ["C", 0.3333, 0.3333, 0.0687], ["C", 0.5, 0.6667, 0.0687], ["C", 0.5, 0.1667, 0.0687], ["C", 0.6667, 0.5, 0.0687], ["C", 0.8333, 0.8333, 0.0687], ["C", 0.6667, 1.0, 0.0687], ["C", 0.8333, 0.3333, 0.0687], ["C", 0.0, 0.6667, 0.0687], ["C", 0.0, 0.1667, 0.0687], ["Si", 0.1667, 0.5, 0.1101], ["Si", 0.3333, 0.8333, 0.1101], ["Si", 0.1667, 1.0, 0.1101], ["Si", 0.3333, 0.3333, 0.1101], ["Si", 0.5, 0.6667, 0.1101], ["Si", 0.5, 0.1667, 0.1101], ["Si", 0.6667, 0.5, 0.1101], ["Si", 0.8333, 0.8333, 0.1101], ["Si", 0.6667, 1.0, 0.1101], ["Si", 0.8333, 0.3333, 0.1101], ["Si", 0.0, 0.6667, 0.1101], ["Si", 0.0, 0.1667, 0.1101], ["C", 0.1667, 0.6667, 0.1239], ["C", 0.3333, 0.0, 0.1239], ["C", 0.1667, 0.1667, 0.1239], ["C", 0.3333, 0.5, 0.1239], ["C", 0.5, 0.8333, 0.1239], ["C", 0.5, 0.3333, 0.1239], ["C", 0.6667, 0.6667, 0.1239], ["C", 0.8333, 0.0, 0.1239], ["C", 0.6667, 0.1667, 0.1239], ["C", 0.8333, 0.5, 0.1239], ["C", 0.0, 0.8333, 0.1239], ["C", 0.0, 0.3333, 0.1239], ["Si", 0.1667, 0.6667, 0.1652], ["Si", 0.3333, 0.0, 0.1652], ["Si", 0.1667, 0.1667, 0.1652], ["Si", 0.3333, 0.5, 0.1652], ["Si", 0.5, 0.8333, 0.1652], ["Si", 0.5, 0.3333, 0.1652], ["Si", 0.6667, 0.6667, 0.1652], ["Si", 0.8333, 0.0, 0.1652], ["Si", 0.6667, 0.1667, 0.1652], ["Si", 0.8333, 0.5, 0.1652], ["Si", 0.0, 0.8333, 0.1652], ["Si", 0.0, 0.3333, 0.1652], ["C", 1.0, 0.5, 0.1788], ["C", 0.1667, 0.8333, 0.1788], ["C", 0.0, 0.0, 0.1788], ["C", 0.1667, 0.3333, 0.1788], ["C", 0.3333, 0.6667, 0.1788], ["C", 0.3333, 0.1667, 0.1788], ["C", 0.5, 0.5, 0.1788], ["C", 0.6667, 0.8333, 0.1788], ["C", 0.5, 1.0, 0.1788], ["C", 0.6667, 0.3333, 0.1788], ["C", 0.8333, 0.6667, 0.1788], ["C", 0.8333, 0.1667, 0.1788], ["Si", 1.0, 0.5, 0.2202], ["Si", 0.1667, 0.8333, 0.2202], ["Si", 0.0, 0.0, 0.2202], ["Si", 0.1667, 0.3333, 0.2202], ["Si", 0.3333, 0.6667, 0.2202], ["Si", 0.3333, 0.1667, 0.2202], ["Si", 0.5, 0.5, 0.2202], ["Si", 0.6667, 0.8333, 0.2202], ["Si", 0.5, 1.0, 0.2202], ["Si", 0.6667, 0.3333, 0.2202], ["Si", 0.8333, 0.6667, 0.2202], ["Si", 0.8333, 0.1667, 0.2202], ["C", 0.1667, 0.6667, 0.234], ["C", 0.3333, 0.0, 0.234], ["C", 0.1667, 0.1667, 0.234], ["C", 0.3333, 0.5, 0.234], ["C", 0.5, 0.8333, 0.234], ["C", 0.5, 0.3333, 0.234], ["C", 0.6667, 0.6667, 0.234], ["C", 0.8333, 0.0, 0.234], ["C", 0.6667, 0.1667, 0.234], ["C", 0.8333, 0.5, 0.234], ["C", 0.0, 0.8333, 0.234], ["C", 0.0, 0.3333, 0.234], ["H", 0.1667, 0.6667, 0.2574], ["H", 0.3333, 0.0, 0.2574], ["H", 0.1667, 0.1667, 0.2574], ["H", 0.3333, 0.5, 0.2574], ["H", 0.5, 0.8333, 0.2574], ["H", 0.5, 0.3333, 0.2574], ["H", 0.6667, 0.6667, 0.2574], ["H", 0.8333, 0.0, 0.2574], ["H", 0.6667, 0.1667, 0.2574], ["H", 0.8333, 0.5, 0.2574], ["H", 0.0, 0.8333, 0.2574], ["H", 0.0, 0.3333, 0.2574], ["O", 0.3439, 0.1782, 0.9641], ["O", 0.887, 0.827, 0.9001], ["O", 0.1683, 0.0059, 0.9176], ["Mg", 0.9606, 0.2358, 0.7839], ["Ta", 0.4361, 0.6279, 0.757], ["Ta", 0.1512, 0.3584, 0.7161], ["O", 0.0845, 0.1472, 0.7958], ["O", 0.1085, 0.4748, 0.6957], ["Mg", 0.1571, 0.1605, 0.9438], ["Mg", 0.0588, 0.0694, 0.7555], ["Ta", 0.6784, 0.1361, 0.6598], ["O", 0.1464, 0.0795, 0.8568], ["O", 0.3301, 0.6776, 0.9644], ["O", 0.7579, 0.2007, 0.854], ["O", 0.4369, 0.5784, 0.6776], ["O", 0.4493, 0.2995, 0.6861], ["O", 0.9966, 0.6561, 0.9194], ["O", 0.3314, 0.6843, 0.635], ["O", 0.5572, 0.5588, 0.8698], ["Ta", 0.3009, 0.1232, 0.7024], ["Ta", 0.8737, 0.38, 0.8707], ["O", 0.9473, 0.8709, 0.7475], ["O", 0.9979, 0.503, 0.6358], ["Mg", 0.7539, 0.6282, 0.885], ["Mg", 0.3557, 0.9208, 0.8088], ["Mg", 0.1464, 0.6353, 0.6644], ["O", 0.8268, 0.1558, 0.6349], ["O", 0.5001, 0.4787, 0.9652], ["O", 0.5866, 0.3143, 0.767], ["O", 0.3357, 0.8478, 0.9159], ["O", 0.6835, 0.4862, 0.9176], ["O", 0.8716, 0.3631, 0.9123], ["Ta", 0.8527, 0.5038, 0.9397], ["Ta", 0.3326, 0.9957, 0.9346], ["Mg", 0.9994, 0.3051, 0.9384], ["O", 0.2037, 0.3576, 0.6352], ["O", 0.403, 0.0316, 0.7139], ["O", 0.5119, 0.955, 0.8333], ["Ta", 0.3657, 0.3751, 0.6577], ["Mg", 0.1843, 0.6596, 0.9363], ["O", 0.4769, 0.9938, 0.9638], ["O", 0.8399, 0.1839, 0.9635], ["O", 0.6485, 0.7965, 0.8308], ["O", 0.1447, 0.82, 0.6355], ["O", 0.2572, 0.143, 0.7412], ["O", 0.8832, 0.5451, 0.7838], ["O", 0.3828, 0.9342, 0.7662], ["O", 0.8119, 0.5046, 0.8633], ["O", 0.345, 0.5894, 0.8548], ["Ta", 0.2034, 0.558, 0.8233], ["O", 0.393, 0.6141, 0.7996], ["O", 0.7812, 0.5675, 0.7319], ["O", 0.5003, 0.7952, 0.7344], ["O", 0.3711, 0.37, 0.9125], ["O", 0.3366, 0.203, 0.6353], ["O", 0.4778, 0.1753, 0.9181], ["Ta", 0.7029, 0.506, 0.7726], ["O", 0.0861, 0.436, 0.7942], ["O", 0.6702, 0.3516, 0.9644], ["O", 0.8572, 0.0173, 0.8621], ["O", 0.0088, 0.992, 0.9648], ["Ta", 0.935, 0.7404, 0.72], ["O", 0.8504, 0.6562, 0.9648], ["O", 0.0005, 0.4959, 0.9645], ["Mg", 0.9915, 0.8332, 0.9399], ["O", 0.1952, 0.253, 0.6893], ["O", 0.6256, 0.8046, 0.6344], ["O", 0.6743, 0.3122, 0.6348], ["Ta", 0.505, 0.3508, 0.9369], ["Ta", 0.4844, 0.7659, 0.6649], ["O", 0.8375, 0.6669, 0.6342], ["O", 0.1916, 0.5043, 0.9118], ["O", 0.3292, 0.7731, 0.6884], ["O", 0.2508, 0.6386, 0.7527], ["Ta", 0.9955, 0.0175, 0.8865], ["O", 0.0139, 0.2254, 0.7426], ["O", 0.6631, 0.8357, 0.9641], ["O", 0.4961, 0.7022, 0.9117], ["O", 0.6228, 0.9586, 0.6806], ["O", 0.3304, 0.4515, 0.7367], ["O", 0.3431, 0.3725, 0.8269], ["O", 0.7826, 0.0848, 0.7998], ["Ta", 0.3297, 0.8249, 0.7307], ["O", 0.8592, 0.8099, 0.6891], ["O", 0.5136, 0.4945, 0.632], ["O", 0.1578, 0.3212, 0.9641], ["Mg", 0.8309, 0.4684, 0.661], ["O", 0.7583, 0.2851, 0.6852], ["Ta", 0.2298, 0.1767, 0.8218], ["Ta", 0.5287, 0.5955, 0.8315], ["Mg", 0.0791, 0.6207, 0.7724], ["O", 0.5045, 0.0076, 0.6351], ["O", 0.141, 0.9645, 0.6858], ["Mg", 0.5054, 0.8284, 0.9438], ["O", 0.9836, 0.6634, 0.6816], ["O", 0.1739, 0.8453, 0.9635], ["O", 0.0574, 0.4595, 0.8529], ["O", 0.3282, 0.0934, 0.805], ["O", 0.9907, 0.9789, 0.6339], ["O", 0.1193, 0.7566, 0.7347], ["O", 0.6395, 0.5342, 0.8115], ["Mg", 0.416, 0.1314, 0.7635], ["Ta", 0.7027, 0.0077, 0.8346], ["O", 0.6045, 0.6215, 0.7618], ["Ta", 0.9843, 0.8295, 0.6577], ["Ta", 0.3649, 0.5379, 0.896], ["O", 0.1936, 0.7179, 0.8122], ["O", 0.0273, 0.1648, 0.9117]]}, "definitions": "The barrier for holes is the channel's valence edge less the insulator's, and that for electrons is the insulator's conduction edge less the channel's. By our own rule, the glass's valence edge passes over one filled level for every 20 anions, which in oxides usually puts it 0.2 to 0.7 eV under the highest, and with nitrogen can put it further. Its conduction edge passes over up to as many empty levels that are spread over fewer than ten atoms.", "run_times": ["r²SCAN and HSE06 on the channel's crystal (8 atoms): 8 s on 16 vCPUs (Intel Xeon).", "melt, quench and vibrations of the glass with PET-MAD, 6 runs (107 atoms): 2,184 to 2,443 s each on 4 vCPUs (AMD EPYC).", "r²SCAN relaxation of the glass in the DFT code, 6 runs (107 atoms): 145 to 549 s each on 16 vCPUs (AMD EPYC, Intel Xeon).", "levels of the glass in the DFT code, once with HSE06 and twice with dielectric-dependent PBE0, 6 runs (107 atoms): 219 to 254 s each on 16 vCPUs (AMD EPYC).", "melt and quench of the insulator on the channel with PET-MAD, 10 runs (276 atoms): 1,076 to 2,020 s each on 16 vCPUs (AMD EPYC).", "r²SCAN relaxation of the stack in the DFT code, 10 runs (372 atoms): 236 to 366 s each on 16 vCPUs (AMD EPYC, Intel Xeon)."]}